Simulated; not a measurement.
{"formula": "Ag5IO6", "space_group": "R-3c", "property": "relaxed structure and ground state", "method": {"name": "r²SCANh", "program": "dft", "in_general": "The crystal is relaxed with density functional theory in a plane-wave PAW code, using r²SCANh, a hybrid of r²SCAN with a tenth of exact exchange, with spin. DFT starts from a learned potential's guess (PET-MAD or PET-OMat) where that lies near the starting structure, and from the starting structure too where the guess goes far. A few collinear magnetic orders are tried wherever a moment survives, and the relaxation keeps the starting symmetry unless such an order lowers it. All this is at 0 K, for perfectly ordered crystals, without zero-point energy, spin–orbit coupling, a Hubbard U or long-range dispersion forces. Here r²SCAN relaxes each crystal first and searches its magnetic orders. r²SCANh then relaxes it again on a coarser k-mesh, and its energy is corrected to the usual mesh by the change that r²SCAN shows between the two. That leaves an error of about 2 meV per atom in an insulator, and up to 20 in a metal. Where both functionals give a crystal no moments and a gap of over 0.15 eV, and r²SCAN shows that the coarser mesh displaces its structure, that is corrected in the same way."}, "values": {"volume_Å3_per_atom": 13.58, "density_g_per_cm3": 7.77, "formation_energy_eV_per_atom": -0.258, "band_gap_eV": 0.97, "least_direct_gap_eV": 1.04, "magnetic_order": "none"}, "structure": {"cell": {"a": 5.901, "c": 32.416}, "sites": [["Ag", "12c", 0, 0, 0.1506], ["Ag", "18e", 0.2986, 0, 0.25], ["I", "6b", 0, 0, 0], ["O", "36f", 0.0464, 0.2831, 0.4666]], "relaxed_in": "r²SCANh", "starting_structure": "a measured one from the Crystallography Open Database", "before_relaxation": {"space_group": "R-3c", "cell": {"a": 5.937, "c": 32.147}, "sites": [["Ag", "12c", 0, 0, 0.1555], ["Ag", "18e", 0.3046, 0, 0.25], ["I", "6b", 0, 0, 0], ["O", "36f", 0.033, 0.2779, 0.4659]]}}, "measured": ["Measured at an unlisted temperature: a = 5.937 Å and c = 32.147 Å (Kovalevskiy and Jansen, Zeitschrift für anorganische und allgemeine Chemie, 2006; COD 1509923). The relaxed volume is 0.4% smaller. In the measured cell, the relaxed fractional coordinates put every atom within 0.16 Å of its measured place."], "notes_on_the_results": {"notes": ["Relaxed Ag₅IO₆: space group R-3c, 24 atoms in the primitive cell, 13.58 Å³ per atom, 7.77 g/cm³", "Neighbours: Ag1 has 6 O (3 at 2.47 and 3 at 2.60 Å) and 3 Ag at 3.01 Å. Ag2 has 6 O (2 at 2.21, 2 at 2.74 and 2 at 2.81 Å, the nearest two 162° apart) and 4 Ag (2 at 3.01 and 2 at 3.05 Å). I has 6 O at 1.89 Å [IO₆ octahedron]. O has 1 I at 1.89 Å and 5 Ag at 2.21 to 2.81 Å.", "DFT ends in this structure both from the starting structure and from a learned potential's guess. Those two relaxations were in r²SCAN, from whose result r²SCANh went on.", "Formation energy: −0.258 eV per atom, from fcc Ag (space group Fm-3m), solid I₂ (space group Cmce) and O₂ molecules.", "Magnetism: no moments. No lower state with moments came from a search in r²SCAN, or from a start with high spins in r²SCANh.", "r²SCAN had relaxed the crystal to 13.63 Å³ per atom.", "Band gap (r²SCANh): 0.97 eV, indirect, from the zone-boundary point k = (0, 0.5, 1) to Γ. The least direct gap is 1.04 eV, at Γ. On this structure r²SCAN's gap is 0.30 eV, and its least direct gap is 0.37 eV. Here k is in the reciprocal axes of the conventional cell."]}, "run_times": {"this_calculation": ["r²SCAN single point, 5 runs (24 atoms): from 6 s (49 k-points, light settings) to 33 s (32 k-points, spin-polarised) on 4 vCPUs, summing to 1.7 min.", "r²SCAN single point, 5 runs (24 atoms): from 7 s (196 k-points) to 25 s (200 k-points) on 16 vCPUs, summing to 67 s.", "r²SCAN relaxation, 2 runs (24 atoms): 7 s (32 k-points, 5 steps) and 8 s (64 k-points, 6 steps) on 16 vCPUs (AMD EPYC).", "r²SCANh single point, 2 runs (24 atoms): 26 s (32 k-points) and 56 s (49 k-points) on 16 vCPUs.", "r²SCANh single point (24 atoms, 32 k-points, spin-polarised): 40 s on 32 vCPUs (AMD EPYC).", "r²SCANh single point, 2 runs (24 atoms): 53 s (32 k-points) and 3.2 min (49 k-points) on 16 vCPUs.", "r²SCANh single point (24 atoms, 32 k-points, spin-polarised): 77 s on 32 vCPUs (AMD EPYC).", "PBEsol+U single point (24 atoms, 16 k-points, spin-polarised): 6 s on 4 vCPUs (AMD EPYC).", "r²SCANh relaxation (24 atoms, 32 k-points, 5 steps): 59 s on 16 vCPUs (AMD EPYC).", "r²SCAN single point with band energies, 2 runs (24 atoms, 81 k-points): 6 s (bands at 22 k-points) and 8 s (bands at 48 k-points) on 16 vCPUs (AMD EPYC).", "r²SCAN single point with band energies, 2 runs (24 atoms, 81 k-points, bands at 12 k-points): 13 to 46 s each on 4 vCPUs.", "r²SCANh single point with band energies (24 atoms, 49 k-points, bands at 2 k-points): 38 s on 16 vCPUs (AMD EPYC).", "Together these used 3.5 vCPU-hours."]}}